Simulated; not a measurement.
{"formula": "Mn2Cu3Au4", "space_group": "C2/m", "property": "relaxed structure and formation energy", "method": {"name": "r²SCAN", "program": "our DFT code", "known_error": "On magnetic metals in our tests, it missed measured formation enthalpies by 0.08 eV per atom and volumes by 2% on average. Its competing phases and elements may have used any of our builds. Put on one zero, their energies agreed within 0.13 meV per atom in nine of ten, but about one magnetic run in fifty ended in another state."}, "notes": ["A learned potential took the relaxation's first steps, and DFT finished it. No distortion of lower symmetry was looked for, except any that an order of spins or orbitals brings, so the crystal may be unstable against one.", "The values with spin–orbit coupling rest on a further run, with no atom moved and the spins started along c. All the others leave it out. In our tests on six compounds, our DFT code and VASP differed by 0.01 eV per atom on average in the coupling's effect on the formation energy.", "The hull is built from a list of measured and predicted phases of these elements, in the same method. Most of those were relaxed by a learned potential and then loosely by DFT, which in a few left the potential's cell as it was.", "In our tests the cohesive energies of 22 transition metals missed by 0.4 eV per atom on average, and a compound carries its elements' errors in proportion.", "The states at the Fermi level are averaged over about 0.1 eV.", "A label such as Cu1 counts that element's sites, in the structure's order.", "The formation energy is relative to antiferromagnetic δ-Mn (lower in r²SCAN than its usual form), fcc Cu and fcc Au.", "Our list of phases has no other structure of this formula, so none was compared.", "r²SCAN can give a metal moments that are too large, or that the real one lacks, and can choose the wrong order."], "caution": "Some of these results are doubtful; see the notes after them.", "structure": {"cell": {"a": 8.633, "b": 3.952, "c": 8.284, "beta": 107.22}, "sites": [["Mn", "4i", 0.3199, 0, 0.7693], ["Cu", "2a", 0, 0, 0], ["Cu", "4i", 0.34, 0, 0.4485], ["Au", "4i", 0.0197, 0, 0.3382], ["Au", "4i", 0.3407, 0, 0.1118]], "relaxed_in": "r²SCAN", "before_relaxation": {"source": "a calculated one from the Alexandria database", "space_group": "C2/m", "cell": {"a": 8.706, "b": 3.99, "c": 8.325, "beta": 107.13}, "sites": [["Mn", "4i", 0.3213, 0, 0.7697], ["Cu", "2a", 0, 0, 0], ["Cu", "4i", 0.3379, 0, 0.4482], ["Au", "4i", 0.0182, 0, 0.337], ["Au", "4i", 0.3395, 0, 0.1122]]}}, "values": {"formation_energy_eV_per_atom": -0.166, "energy_above_hull_meV_per_atom": 34, "cohesive_energy_eV_per_atom": 3.7, "band_gap_eV": 0.0, "states_at_fermi_level_per_eV_per_atom": 0.28, "unenhanced_sommerfeld_coefficient_mJ_per_K2_per_mol_of_atoms": 0.66, "density_g_per_cm3": 13.39, "volume_Å3_per_atom": 15.0, "magnetic_order": "ferromagnetic", "kind_of_order_is_decided_in_this_method": false, "net_moment_μB_per_formula_unit": 8.65, "formation_energy_with_spin_orbit_eV_per_atom": -0.182, "band_gap_with_spin_orbit_eV": 0.0, "states_at_fermi_level_with_spin_orbit_per_eV_per_atom": 0.29, "dimensions_of_bonding": 3, "is_polar": false, "nearest_neighbours_Å": {"Cu–Au": 2.64, "Cu–Cu": 2.64, "Mn–Au": 2.71}, "neighbours": {"Mn": "7 Au at 2.71 to 2.80 Å and 5 Cu (1 at 2.71, 2 at 2.76 and 2 at 2.87 Å) [cuboctahedron]", "Cu1": "8 Au (4 at 2.72, 2 at 2.76 and 2 at 2.81 Å) and 4 Mn at 2.87 Å [cuboctahedron]", "Cu2": "3 Cu (1 at 2.64 and 2 at 2.80 Å), 6 Au at 2.64 to 2.83 Å and 3 Mn (1 at 2.71 and 2 at 2.76 Å) [cuboctahedron]", "Au1": "6 Cu at 2.64 to 2.83 Å, 3 Mn (2 at 2.71 and 1 at 2.80 Å) and 3 Au (1 at 2.80 and 2 at 2.84 Å) [cuboctahedron]", "Au2": "4 Cu (2 at 2.72, 1 at 2.79 and 1 at 2.81 Å), 4 Mn (2 at 2.76, 1 at 2.79 and 1 at 2.80 Å) and 4 Au at 2.84 Å [cuboctahedron]"}, "shortest_distances_of_other_pairs_Å": {"Mn–Mn": 3.95}, "lowest_mixture_of_other_formulas": [{"formula": "MnAu2", "space_group": "I4/mmm", "share_of_atoms": 0.667, "formation_energy_eV_per_atom": -0.299, "structure_is_from": "the Materials Project"}, {"formula": "Cu", "share_of_atoms": 0.333}], "energy_above_that_mixture_meV_per_atom": 34}, "notes_on_the_results": {"notes": ["The magnetic order is undecided, since the lowest states are too close to rank with confidence."]}, "run_times": {"relaxation_and_ground_state": ["The learned potential PET-OMat, first guess at the structure, which DFT may not use (9 atoms): 8 s on 4 vCPUs (AMD EPYC).", "Our DFT code, r²SCAN single point, 3 runs (9 atoms, spin-polarised): from 13 s (72 k-points) to 30 s (240 k-points, light settings) on 4 vCPUs (Intel Xeon), summing to 64 s.", "Our DFT code, r²SCAN single point, 18 runs (spin-polarised): from 8 s (9 atoms, 320 k-points, light settings) to 90 s (18 atoms, 392 k-points) on 16 vCPUs, summing to 9.3 min.", "Our DFT code, r²SCAN relaxation, 3 runs (spin-polarised, 5 steps): from 25 s (9 atoms, 300 k-points) to 2.2 min (18 atoms, 392 k-points) on 16 vCPUs (Intel Xeon), summing to 3.8 min.", "Our DFT code, r²SCAN single point with band energies (9 atoms, 784 k-points, bands at 432 k-points, spin-polarised): 30 s on 16 vCPUs (AMD EPYC).", "Our DFT code, r²SCAN single point with density of states (9 atoms, 144 k-points, 1,152-point k-mesh for the density of states, spin-polarised): 72 s on 16 vCPUs (Intel Xeon).", "Our DFT code, r²SCAN+SOC single point with density of states (9 atoms, 144 k-points, 1,152-point k-mesh for the density of states): 74 s on 16 vCPUs (Intel Xeon).", "Together these used 4.4 vCPU-hours."]}}